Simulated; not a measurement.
{"material": "amorphous SiO₂/largely crystalline HfO₂ with an oxide layer of 75% Zr and 25% Ge", "family": "dipole layers between amorphous silica and largely crystalline hafnia", "design": {"dopant": "Zr", "codopant": "Ge", "share": 25}, "added_cations_1e14_per_cm2": {"Ge": 1.81, "Zr": 5.44}, "method": "Learned potentials made this structure. NEP89 quenched the two films, and PET-MAD relaxed them, and then, with every mass set to 25 u, melted the middle of the stack at 5000 K, held it at 3200 K for 4.5 ps, cooled it to 1400 K in 9 ps and then to 100 K, and relaxed it. r²SCAN at 500 eV (PAW, Γ point, dipole correction) then relaxed it for up to 12 steps, towards 0.12 eV/Å. Atoms tagged 0 stayed where the potentials put them, and those tagged 2 moved as one body. The undoped stacks' and crystalline oxides' values were calculated beforehand in the DFT code, with the same PAW files. A threshold shift is the vacuum step of a blank, which is the same stack with a layer of HfO₂, less this stack's.", "check_against_measurements": "This method missed its check: for six elements, differences between mean shifts were 0.32 V off, where 0.25 was allowed and predicting no change gives 0.44. That supports a large change's direction, and not its size. The other quantities are unchecked. No measured shift was compared for Ge. No measured shift was compared for Zr.", "limits": "There is no silicon channel, gate metal or fixed charge, and the layer was put at the interface by hand. The potentials have no explicit long-range electrostatics. PET-MAD's energies favour large dipoles more than r²SCAN's do, so it probably exaggerates differences between layers. The slab's free faces can set its gap. The melt's height is fixed by an assumed volume for each oxide, which the added thickness mostly repeats.", "note": "This is one small glass. Its step scatters from glass to glass by 0.6 to 1.2 V, depending on the layer, so only the mean of many is a prediction. A state's shares are as the DFT code divides it among the atoms, and another division would give other shares.", "zero_of_the_shifts": "The blank only adds HfO₂ to HfO₂, which should shift nothing, yet its vacuum step lies 0.26 ± 0.05 V from that of the stack with no layer, for an unknown cause. So the zero of these shifts is unsure by about that much, and those from the blank were mostly more negative than the measured ones. This layer's mean shift is negative from the blank and positive from the stack with no layer, so the calculation doesn't show which way it moves a threshold.", "threshold_shift_of_all_cells_V": {"mean": -0.097, "standard_error": 0.07, "cells": 127, "mean_from_the_stack_with_no_layer": 0.168}, "r2SCAN": {"vacuum_step_hafnia_less_silica_eV": -0.628, "slab_gap_eV": 4.155, "highest_filled_state_shares": {"O": 0.95, "Si": 0.0, "Hf": 0.05, "Zr": 0.0, "Ge": 0.0}, "lowest_empty_state_shares": {"O": 0.32, "Si": 0.0, "Hf": 0.14, "Zr": 0.54, "Ge": 0.0}, "threshold_shift_V": -0.965, "largest_force_left_eV_per_angstrom": 0.115, "dopants": {"Ge": {"effective_coordination_number": 3.97, "oxygen_bond_angstrom": 1.752, "share_of_its_oxygens_on_Si": 0.0, "share_of_its_oxygens_on_Hf": 0.88}, "Zr": {"effective_coordination_number": 5.18, "oxygen_bond_angstrom": 2.091, "share_of_its_oxygens_on_Si": 0.07, "share_of_its_oxygens_on_Hf": 0.89}}, "Si_O_Si_bridges": 47, "oxygens_on_one_Si": 2, "O_O_bonds": 0}, "structure_from_the_learned_potentials": {"cell_angstrom": [10.5, 10.5, 29.0], "elements": "O O O Si O Si O Si O O O Si Si O Si O Si O O Si O O O Si Si O O O Si Si O Si O Si O Si O Si O Si O O Si O Si O O O O Si O O O O O O O O O O Si O Si O Si O O O O O Si O O O O O Hf O Hf Hf Hf Hf O O O O Hf O O Hf O O Hf O O Hf O O Hf O O O Hf O O O O Hf O Hf Hf O O O Hf O Hf O Hf O Hf O O Hf O O O O O O O O O O Hf Hf O Hf O Hf O O Hf O O Zr Zr O O Zr O O O O O O Zr O O O O Zr Ge O Ge Zr O O", "tags": "000101100101110000010110110111000110101010011011010010101100001101010001111121112211212122222212221121112121221222111212111222212112112122122112111111111111111111111111", "positions_angstrom": [[5.747, 2.725, 7.54], [1.735, 3.892, 5.572], [0.318, 4.396, 7.718], [6.354, 2.992, 8.984], [6.294, 5.914, 7.4], [4.928, 3.657, 11.403], [1.429, 4.051, 10.277], [0.259, 4.372, 6.091], [9.318, 0.576, 5.31], [7.912, 5.912, 12.118], [5.131, 6.697, 5.304], [9.793, 8.902, 11.081], [0.601, 5.003, 9.244], [0.788, 2.183, 11.973], [8.843, 1.992, 5.97], [10.344, 5.91, 5.688], [7.461, 5.685, 8.502], [9.013, 8.357, 5.95], [1.593, 8.544, 7.674], [6.67, 9.118, 10.917], [6.5, 4.325, 5.349], [5.713, 9.077, 9.612], [10.149, 10.196, 12.007], [5.953, 2.95, 5.951], [1.604, 8.011, 9.181], [6.182, 7.839, 11.828], [3.918, 0.04, 8.537], [9.752, 5.367, 10.17], [9.51, 5.953, 11.662], [4.276, 8.971, 8.878], [9.634, 3.344, 5.48], [9.035, 6.769, 6.152], [1.346, 0.962, 8.342], [1.844, 3.464, 11.77], [1.482, 3.312, 15.849], [6.416, 5.857, 5.771], [0.405, 8.789, 9.921], [2.049, 9.017, 6.191], [6.952, 1.738, 9.816], [10.226, 0.905, 8.373], [6.921, 6.393, 9.843], [4.352, 7.884, 7.643], [3.193, 3.701, 6.3], [1.4, 6.408, 9.144], [6.482, 6.3, 11.401], [0.735, 9.336, 5.334], [3.058, 8.395, 9.82], [5.326, 5.224, 11.781], [9.304, 1.963, 7.539], [7.033, 1.544, 11.444], [8.743, 6.346, 7.724], [9.842, 10.011, 7.646], [10.02, 5.145, 12.954], [4.4, 3.028, 5.387], [8.259, 8.982, 10.53], [3.531, 5.275, 6.781], [5.121, 3.62, 9.804], [6.0, 2.625, 12.093], [7.236, 1.981, 5.635], [2.794, 10.474, 6.299], [9.833, 9.723, 6.046], [7.792, 6.409, 5.196], [10.019, 1.261, 11.511], [9.896, 2.055, 17.514], [3.943, 6.858, 6.407], [9.861, 1.144, 9.908], [7.516, 4.09, 8.819], [9.953, 7.498, 11.878], [2.828, 7.73, 5.594], [3.059, 2.506, 7.422], [2.815, 0.906, 7.652], [6.543, 0.016, 11.743], [6.947, 7.881, 17.982], [9.212, 8.989, 16.591], [8.552, 1.815, 11.995], [2.227, 2.666, 20.224], [0.471, 5.566, 23.373], [0.13, 0.148, 15.458], [8.803, 0.534, 16.672], [5.941, 3.985, 18.306], [2.222, 8.23, 22.268], [7.47, 5.566, 23.373], [7.713, 7.168, 15.237], [2.087, 1.885, 17.939], [7.472, 6.819, 21.79], [9.248, 7.596, 20.115], [9.22, 8.23, 22.271], [4.908, 6.258, 15.408], [7.469, 4.095, 21.985], [5.718, 2.979, 22.275], [0.47, 9.345, 21.986], [9.219, 4.418, 23.8], [7.472, 0.314, 23.379], [7.468, 1.568, 21.798], [9.161, 2.496, 20.153], [0.47, 0.313, 23.38], [5.725, 9.667, 23.801], [2.22, 4.416, 23.803], [2.222, 4.14, 17.709], [5.823, 0.302, 20.109], [7.473, 9.347, 21.982], [3.518, 1.186, 15.095], [7.433, 6.708, 19.646], [7.335, 0.99, 15.495], [5.715, 1.611, 23.752], [5.702, 8.08, 20.139], [2.219, 6.859, 23.741], [1.906, 9.434, 18.73], [5.72, 6.861, 23.743], [3.969, 5.566, 23.371], [7.383, 1.478, 19.665], [3.967, 4.093, 21.983], [9.218, 9.665, 23.804], [9.222, 1.609, 23.752], [8.588, 5.627, 14.361], [3.576, 10.272, 19.306], [4.007, 1.723, 19.589], [2.218, 1.606, 23.754], [5.583, 9.56, 18.536], [5.718, 4.42, 23.797], [0.707, 8.591, 15.815], [5.806, 2.835, 20.085], [2.438, 8.111, 14.876], [2.218, 2.976, 22.278], [0.47, 6.818, 21.788], [3.971, 6.819, 21.788], [2.223, 9.664, 23.798], [0.391, 0.026, 19.279], [9.223, 6.859, 23.745], [0.302, 4.408, 18.588], [2.085, 7.969, 20.149], [0.47, 1.566, 21.796], [2.368, 5.642, 19.183], [3.985, 3.563, 18.44], [9.218, 2.978, 22.277], [3.913, 6.794, 19.707], [3.967, 1.567, 21.796], [5.723, 8.23, 22.269], [7.036, 5.081, 16.871], [3.972, 0.313, 23.379], [3.975, 9.346, 21.985], [7.862, 4.805, 19.283], [0.466, 1.95, 19.46], [0.47, 4.093, 21.986], [0.901, 7.823, 17.79], [1.782, 1.284, 16.008], [5.344, 1.167, 15.905], [7.646, 10.483, 18.292], [7.46, 2.65, 17.941], [1.111, 5.063, 14.825], [9.586, 4.468, 15.638], [5.123, 1.173, 17.846], [6.94, 4.554, 14.145], [3.439, 3.1, 11.665], [5.245, 3.365, 16.166], [1.887, 4.401, 13.084], [3.988, 7.904, 16.023], [5.211, 9.534, 16.306], [2.336, 5.622, 16.343], [2.179, 9.817, 16.788], [5.494, 5.665, 19.336], [8.968, 4.088, 17.63], [8.24, 7.559, 16.836], [10.485, 6.856, 14.996], [5.91, 4.844, 15.487], [0.397, 6.587, 19.307], [9.174, 6.387, 17.817], [3.968, 7.981, 18.072]]}, "structure_after_r2SCAN": {"cell_angstrom": [10.5, 10.5, 29.0], "elements": "O O O Si O Si O Si O O O Si Si O Si O Si O O Si O O O Si Si O O O Si Si O Si O Si O Si O Si O Si O O Si O Si O O O O Si O O O O O O O O O O Si O Si O Si O O O O O Si O O O O O Hf O Hf Hf Hf Hf O O O O Hf O O Hf O O Hf O O Hf O O Hf O O O Hf O O O O Hf O Hf Hf O O O Hf O Hf O Hf O Hf O O Hf O O O O O O O O O O Hf Hf O Hf O Hf O O Hf O O Zr Zr O O Zr O O O O O O Zr O O O O Zr Ge O Ge Zr O O", "tags": "000101100101110000010110110111000110101010011011010010101100001101010001111121112211212122222212221121112121221222111212111222212112112122122112111111111111111111111111", "positions_angstrom": [[5.747, 2.725, 7.54], [1.735, 3.892, 5.572], [0.318, 4.396, 7.718], [6.35, 2.987, 8.982], [6.294, 5.914, 7.4], [4.838, 3.6, 11.354], [1.316, 3.981, 10.283], [0.259, 4.372, 6.091], [9.318, 0.576, 5.31], [7.74, 5.768, 12.079], [5.131, 6.697, 5.304], [9.734, 8.75, 11.113], [0.551, 4.983, 9.256], [0.736, 2.038, 11.939], [8.843, 1.992, 5.97], [10.344, 5.91, 5.688], [7.461, 5.685, 8.502], [9.013, 8.357, 5.95], [1.593, 8.544, 7.674], [6.628, 9.042, 10.901], [6.5, 4.325, 5.349], [5.693, 9.041, 9.586], [10.074, 10.079, 11.998], [5.953, 2.95, 5.951], [1.583, 7.964, 9.175], [6.08, 7.785, 11.809], [3.918, 0.04, 8.537], [9.683, 5.366, 10.144], [9.37, 5.81, 11.685], [4.25, 8.965, 8.875], [9.634, 3.344, 5.48], [9.035, 6.769, 6.152], [1.346, 0.962, 8.342], [1.741, 3.358, 11.76], [0.95, 2.808, 15.668], [6.416, 5.857, 5.771], [0.352, 8.645, 9.956], [2.049, 9.017, 6.191], [6.951, 1.709, 9.768], [10.226, 0.905, 8.373], [6.86, 6.386, 9.818], [4.352, 7.884, 7.643], [3.193, 3.701, 6.3], [1.404, 6.357, 9.131], [6.351, 6.253, 11.351], [0.735, 9.336, 5.334], [3.031, 8.382, 9.808], [5.184, 5.187, 11.699], [9.304, 1.963, 7.539], [6.977, 1.476, 11.391], [8.743, 6.346, 7.724], [9.842, 10.011, 7.646], [9.76, 4.806, 12.868], [4.4, 3.028, 5.387], [8.211, 8.853, 10.537], [3.531, 5.275, 6.781], [5.078, 3.583, 9.76], [5.897, 2.526, 11.985], [7.236, 1.981, 5.635], [2.794, 10.474, 6.299], [9.833, 9.723, 6.046], [7.792, 6.409, 5.196], [9.951, 1.14, 11.5], [9.283, 1.438, 17.338], [3.943, 6.858, 6.407], [9.819, 1.056, 9.898], [7.516, 4.09, 8.819], [9.834, 7.35, 11.946], [2.828, 7.73, 5.594], [3.059, 2.506, 7.422], [2.815, 0.906, 7.652], [6.5, -0.05, 11.69], [6.289, 7.253, 17.845], [8.557, 8.412, 16.489], [8.489, 1.721, 11.973], [1.572, 1.998, 20.073], [-0.196, 4.859, 23.231], [-0.552, -0.415, 15.293], [8.118, -0.048, 16.522], [5.306, 3.324, 18.124], [1.555, 7.523, 22.126], [6.803, 4.859, 23.231], [7.12, 6.555, 15.13], [1.407, 1.318, 17.77], [6.804, 6.112, 21.647], [8.577, 6.941, 19.992], [8.553, 7.522, 22.129], [4.333, 5.676, 15.251], [6.801, 3.388, 21.843], [5.05, 2.272, 22.133], [-0.198, 8.638, 21.843], [8.552, 3.711, 23.658], [6.804, -0.393, 23.237], [6.801, 0.861, 21.655], [8.506, 1.806, 20.001], [-0.197, -0.394, 23.237], [5.058, 8.96, 23.658], [1.553, 3.709, 23.66], [1.586, 3.517, 17.637], [5.167, -0.352, 19.974], [6.806, 8.64, 21.84], [2.838, 0.595, 14.987], [6.768, 6.037, 19.5], [6.654, 0.36, 15.329], [5.048, 0.904, 23.609], [5.034, 7.413, 19.995], [1.551, 6.152, 23.598], [1.302, 8.764, 18.561], [5.053, 6.154, 23.601], [3.302, 4.859, 23.229], [6.722, 0.833, 19.52], [3.3, 3.386, 21.841], [8.551, 8.958, 23.661], [8.554, 0.902, 23.609], [8.141, 5.11, 14.248], [2.952, 9.664, 19.081], [3.372, 1.088, 19.459], [1.55, 0.899, 23.612], [4.939, 8.92, 18.402], [5.05, 3.714, 23.655], [0.03, 8.059, 15.717], [5.163, 2.193, 19.937], [1.73, 7.347, 14.784], [1.551, 2.269, 22.136], [-0.197, 6.111, 21.646], [3.303, 6.112, 21.645], [1.555, 8.957, 23.656], [-0.199, -0.628, 19.098], [8.555, 6.152, 23.603], [-0.359, 3.792, 18.471], [1.429, 7.324, 20.008], [-0.197, 0.859, 21.654], [1.706, 4.98, 19.121], [3.345, 2.924, 18.301], [8.551, 2.271, 22.134], [3.263, 6.131, 19.569], [3.3, 0.86, 21.654], [5.056, 7.523, 22.126], [6.429, 4.454, 16.739], [3.305, -0.394, 23.236], [3.308, 8.639, 21.842], [7.191, 4.14, 19.142], [-0.184, 1.286, 19.313], [-0.197, 3.386, 21.844], [0.242, 7.204, 17.655], [1.084, 0.746, 15.861], [4.672, 0.57, 15.785], [6.982, 9.858, 18.134], [6.856, 2.005, 17.777], [0.687, 4.656, 14.782], [9.041, 3.894, 15.522], [4.53, 0.634, 17.725], [6.442, 4.102, 13.988], [3.349, 3.058, 11.626], [4.656, 2.788, 15.946], [1.708, 4.248, 13.091], [3.32, 7.248, 15.9], [4.499, 8.935, 16.22], [1.826, 5.091, 16.368], [1.5, 9.231, 16.61], [4.83, 5.036, 19.094], [8.344, 3.468, 17.475], [7.614, 6.956, 16.733], [9.818, 6.301, 14.983], [5.366, 4.281, 15.314], [-0.258, 5.959, 19.195], [8.513, 5.77, 17.723], [3.263, 7.348, 17.946]]}, "run_times": ["melt and quench of 2 cells with the learned potential PET-MAD, 64 runs (168 atoms): 2,061 to 4,903 s each on 4 vCPUs (AMD EPYC, Intel Xeon).", "r²SCAN relaxation, 128 runs (168 atoms): 101 to 600 s each on 16 vCPUs (AMD EPYC, Intel Xeon).", "HSE06 single point, 4 runs (168 atoms): 434 to 776 s each on 16 vCPUs (AMD EPYC, Intel Xeon)."]}